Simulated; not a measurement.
{"material": "amorphous Zr₆₃Si₂₉Hf₈ oxide", "nominal_atomic_percent": {"Hf": 2.67, "O": 66.67, "Si": 9.67, "Zr": 21.0}, "how_its_cells_were_made": "The learned potential PET-MAD-S 1.6 cooled 6 melts of about 100 atoms (starting temperature 3900 to 4500 K) at 85 to 98 K/ps, with its pressure corrected to DFT's, to 45% of their starting temperature, and then to 300 K in a few ps. VASP, in r²SCAN+rVV10 without spin, then relaxed each glass's atoms and volume at 0 K. Springs kept the hot anions from pairing. So fast a quench leaves more disorder than a real glass has, and the composition may really crystallise or unmix.", "cells": 6, "density": {"method": "The volume that VASP's r²SCAN+rVV10 gave after the learned potential's quench.", "known_error": "It was 4% from the measured density (root mean square) in 45 oxide glasses and dense films.", "g_per_cm3": 4.9}, "thermal_conductivity": {"method": "Calculated by the harmonic theory of Allen and Feldman, in r²SCAN+rVV10 without spin, by our plane-wave PAW DFT code. That relaxed each cell's atoms again at its volume, to 0.003 eV/Å, and found its force constants by perturbation theory, at 500 eV and Γ. They were interpolated to 4×4×4 wavevectors, with the long-ranged forces of the Born charges. A mode's diffusivity sums its couplings to the others by the heat flux, and we gave that sum's delta function a Gaussian's standard deviation of 1.2 to 1.3 meV, which is four spacings of the lower half of the modes. The modes have Bose–Einstein statistics, and the structure is frozen at every temperature. Anharmonicity, the long free paths of sound waves, any electrons' heat and a film's interfaces are left out.", "known_error": "It usually reads low, and it failed its check on films. For about 55 bulk oxide glasses at room temperature, it gave a median 0.8 of the measured value, and 0.65 to 1.1 for eight in ten. About a quarter of those were measured as diffusivities, which we multiplied by our own heat capacities. For 19 oxide and nitride films the median was 0.8 too, but that range was 0.5 to 1.6, and it predicted the changes between one laboratory's films no better than assuming none. In–Zn and In–Ga–Zn oxides read 0.45 to 0.75, and no oxide of Hf or Zr could be checked. Other temperatures are nearly unchecked, and the cold values can be much lower still, as Si₃N₄'s was at 100 K.", "numerical_tests": "In tests on three to fourteen oxide cells each, other k-points, a higher cutoff or HSE06 moved the value at 300 K by under 2%. Twice the atoms moved Al₂O₃'s by 2%, and SiO₂'s by −1 ± 8%. VASP's force constants, with our own sum, agreed within 3% in two cells.", "at_300_k_w_per_m_k": 0.867, "its_standard_error_over_the_cells": 0.01, "by_cell_at_300_k_w_per_m_k": {"1": 0.842, "2": 0.888, "3": 0.864, "4": 0.816, "5": 0.886, "6": 0.906}, "thermal_diffusivity_at_300_k_mm2_per_s": 0.374, "by_temperature_w_per_m_k": {"100 K": 0.417, "150 K": 0.589, "200 K": 0.714, "250 K": 0.803, "300 K": 0.867, "400 K": 0.949, "500 K": 0.997, "600 K": 1.03}}, "minimum_thermal_conductivity": {"method": "Cahill and Pohl's formula, for comparison, with the speeds of sound from Voigt's averages of VASP's r²SCAN+rVV10 elastic constants. For those a learned potential proposed how the ions follow a strain.", "known_error": "For about 75 oxides and nitrides, the value at 300 K was a median 1.0 times the measured one, and 0.7 to 1.6 for eight in ten. Such cells' Young's moduli average about a fifth under the measured ones, so the speeds are probably a tenth low.", "longitudinal_and_transverse_speeds_km_per_s": [5.75, 3.1], "at_300_k_w_per_m_k": 1.1, "at_high_temperature_w_per_m_k": 1.2}, "thermodynamics": {"method": "Our harmonic sums over the same r²SCAN+rVV10 modes of our DFT code, at constant volume.", "known_error": "They weren't checked against measurements. They leave out anharmonicity, expansion, the glass transition and the configurational entropy.", "heat_capacity_j_per_g_k": {"100 K": 0.178, "150 K": 0.281, "200 K": 0.362, "250 K": 0.425, "300 K": 0.473, "400 K": 0.538, "500 K": 0.576, "600 K": 0.601}, "vibrational_entropy_at_300_k_j_per_k_and_mole_of_atoms": 17.3, "zero_point_energy_mev_per_atom": 78.7}, "vibrations": {"method": "Our sums over the same harmonic r²SCAN+rVV10 modes and Allen–Feldman diffusivities of our DFT code, with the cells pooled. A participation ratio is 1 where all atoms share a mode's energy equally.", "known_error": "They weren't checked against measurements. In four cells of various glasses, VASP's wavenumbers agreed within about 5 cm⁻¹ (root mean square). So small a cell describes the lowest band poorly, and overstates a localised mode's participation ratio.", "columns": ["per cent of the modes", "their mean diffusivity in mm²/s", "per cent of the conductivity at 300 K", "their mean participation ratio at Γ", "per cent of the infrared intensity at Γ, by the Born charges of every cell"], "by_wavenumber_per_cm": {"0 to 100": [6.0, 0.716, 16.0, 0.25, 0.7], "100 to 200": [16.2, 0.477, 27.9, 0.35, 4.2], "200 to 300": [16.8, 0.365, 20.7, 0.43, 10.9], "300 to 400": [14.4, 0.295, 12.8, 0.41, 19.2], "400 to 500": [12.9, 0.282, 9.5, 0.36, 19.7], "500 to 600": [11.4, 0.278, 7.0, 0.33, 13.1], "600 to 700": [6.2, 0.295, 3.3, 0.26, 5.9], "700 to 800": [4.8, 0.188, 1.3, 0.16, 5.2], "800 to 900": [3.9, 0.127, 0.5, 0.1, 6.3], "900 to 1000": [4.5, 0.143, 0.5, 0.1, 9.1], "1000 to 1100": [2.5, 0.194, 0.3, 0.07, 5.2], "1100 to 1200": [0.2, 0.176, 0.0, 0.02, 0.5]}}, "dielectric_response": {"method": "Perturbation theory in r²SCAN+rVV10 by our DFT code, on a shifted 2×2×2 mesh, with the ions' part from the harmonic modes at Γ. One soft mode can dominate that part in a cell, so these are medians over every cell.", "known_error": "These weren't themselves checked against measurements. In 356 oxide cells both constants were a median 2% above those of a method in VASP, whose static constant erred by about 25% against measured oxides. That one was 1.6 to 1.8 times too high for five of nine films with much La or Zr, and only 0.4 to 0.6 of the four highest measured constants, those of Nb₂O₅, SrTa₂O₆, LaLuO₃ and a bismuth borate.", "electronic_dielectric_constant": 3.93, "static_dielectric_constant": 16.4, "mean_born_charges_e": {"Hf": 4.85, "O": -2.29, "Si": 3.62, "Zr": 4.99}}, "run_times": ["r²SCAN+rVV10 relaxation, perturbation theory with a field and Allen–Feldman sums in our DFT code, 6 runs (99 to 102 atoms): 494 to 608 s each on 16 vCPUs (AMD EPYC)."]}